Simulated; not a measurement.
{"formula": "MgNbB4", "space_group": "Immm", "property": "electric field gradients and quadrupole couplings", "method": {"name": "r²SCAN", "program": "dft", "known_error": "In our tests on 74 crystals, 83 quadrupole couplings of various elements lay typically 10% from the measured ones, and within 25% four times in five, though small ones can be far off."}, "notes": ["The gradients are for atoms at rest. Vzz is the tensor's principal value of largest size. A coupling is the size of eQVzz/h, for the isotope's tabulated quadrupole moment Q (Stone, IAEA, INDC(NDS)-0833, 2021)."], "caution": "Some of these results are doubtful; see the notes after them.", "structure": {"cell": {"a": 3.059, "b": 5.316, "c": 6.833}, "sites": [["Mg", "2a", 0, 0, 0], ["Nb", "2c", 0.5, 0.5, 0], ["B", "8l", 0, 0.3349, 0.2506]], "relaxed_in": "r²SCAN", "starting_structure": "a calculated one from the Open Quantum Materials Database"}, "values": {"sites": {"Mg": {"Vzz_1e21_V_per_m2": 0.76, "asymmetry": 0.1, "isotope": "25Mg", "quadrupole_coupling_size_MHz": 3.64, "highest_NQR_line_MHz": 1.09}, "Nb": {"Vzz_1e21_V_per_m2": -3.34, "asymmetry": 0.21, "isotope": "93Nb", "quadrupole_coupling_size_MHz": 25.9, "highest_NQR_line_MHz": 4.29}, "B": {"Vzz_1e21_V_per_m2": 0.85, "asymmetry": 0.34, "Vzz_axis": "along c", "isotope": "11B", "quadrupole_coupling_size_MHz": 0.832, "highest_NQR_line_MHz": 0.424}}}, "ground_state": {"method": "r²SCAN", "program": "dft", "energy_above_hull_meV_per_atom": 11, "magnetic_order": "none"}, "notes_on_the_results": {"notes": ["By Löwdin's projections, B's p orbital along the axis of Vzz holds 0.94 electrons, and the two across it 0.91 each on average. These counts move charge from anions to cations, so they compare only between sites with like neighbours, and to about 0.03 electron. In our tests an imbalance of under 0.2 electron followed the gradient poorly.", "At Mg and Nb, a coarser mesh of k-points may change the gradient by up to a quarter, or by 0.04 × 10²¹ V/m² where it is small."]}, "run_times": {"this_property": ["r²SCAN single point with electric field gradients (6 atoms, 6,912 k-points): 12 s on 16 vCPUs (AMD EPYC).", "r²SCAN single point with electric field gradients (6 atoms, 3,600 k-points): 14 s on 4 vCPUs (AMD EPYC).", "r²SCAN single point (6 atoms, 1,728 k-points): 8 s on 4 vCPUs (AMD EPYC).", "Together these used 4.7 vCPU-minutes."]}}